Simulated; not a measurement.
{"formula": "K3La2AcTe6", "space_group": "C2/m", "property": "relaxed structure and formation energy", "method": {"name": "r²SCAN+rVV10", "program": "dft", "known_error": "On compounds with a large volume per atom in our tests, it missed measured formation enthalpies by 0.06 eV per atom and volumes by 1.7% on average."}, "notes": ["A learned potential took the relaxation's first steps, and DFT finished it. No distortion of lower symmetry was looked for, except any that an order of spins or orbitals brings, so the crystal may be unstable against one.", "The values with spin–orbit coupling rest on a further run, with no atom moved. All the others leave it out.", "The hull is built from a list of measured and predicted phases of these elements, in the same method. Most of those were relaxed by a learned potential and then loosely by DFT, which in a few left the potential's cell as it was.", "A label such as K1 counts that element's sites, in the structure's order.", "The formation energy is relative to bcc K, double hcp La, fcc Ac and trigonal Te.", "Our list of phases has no other structure of this formula, so none was compared.", "Actinium has no stable isotope, so this crystal is radioactive.", "The gap in r²SCAN+rVV10 is typically 20 to 30% too narrow, by our tests.", "With spin–orbit coupling a gap in r²SCAN+rVV10 is usually too narrow, so it needn't be nearer the real one than the gap without."], "values": {"formation_energy_eV_per_atom": -1.748, "energy_above_hull_meV_per_atom": 2, "cohesive_energy_eV_per_atom": 4.26, "band_gap_eV": 1.99, "gap_is_direct": false, "least_direct_gap_eV": 2.28, "density_g_per_cm3": 4.9, "volume_Å3_per_atom": 39.17, "magnetic_order": "none", "formation_energy_with_spin_orbit_eV_per_atom": -1.742, "band_gap_with_spin_orbit_eV": 1.73, "least_direct_gap_with_spin_orbit_eV": 2.16, "dimensions_of_bonding": 3, "is_polar": false, "nearest_neighbours_Å": {"La–Te": 3.25, "Ac–Te": 3.32, "K–Te": 3.49}, "neighbours": {"K1": "6 Te (2 at 3.49 and 4 at 3.55 Å) [KTe₆ octahedron, angles 83 to 97°]", "K2": "6 Te (2 at 3.50, 2 at 3.54 and 2 at 3.56 Å) [KTe₆ octahedron, angles 83 to 97°]", "La": "6 Te at 3.25 Å [LaTe₆ octahedron]", "Ac": "6 Te at 3.32 Å [AcTe₆ octahedron, angles 87 to 93°]", "Te1": "2 La at 3.25 Å, 1 Ac at 3.32 Å and 3 K (1 at 3.49 and 2 at 3.54 Å)", "Te2": "2 La at 3.25 Å, 1 Ac at 3.32 Å and 3 K (1 at 3.50, 1 at 3.55 and 1 at 3.56 Å)"}, "lowest_mixture_of_other_formulas": [{"formula": "KLaTe2", "space_group": "R-3m", "share_of_atoms": 0.667, "formation_energy_eV_per_atom": -1.745, "structure_is_from": "the Materials Project"}, {"formula": "KAcTe2", "space_group": "R-3m", "share_of_atoms": 0.333, "formation_energy_eV_per_atom": -1.76, "structure_is_by_analogy": true}], "energy_above_that_mixture_meV_per_atom": 2}, "structure": {"cell": {"a": 8.194, "b": 14.192, "c": 8.533, "beta": 108.68}, "sites": [["K", "2a", 0, 0, 0], ["K", "4g", 0, 0.3351, 0], ["La", "4h", 0, 0.1669, 0.5], ["Ac", "2d", 0, 0.5, 0.5], ["Te", "4i", 0.2337, 0, 0.7227], ["Te", "8j", 0.2447, 0.3298, 0.7231]], "relaxed_in": "r²SCAN+rVV10", "before_relaxation": {"source": "a calculated one from the Alexandria database", "space_group": "C2/m", "cell": {"a": 8.245, "b": 14.281, "c": 8.686, "beta": 108.46}, "sites": [["K", "2a", 0, 0, 0], ["K", "4g", 0, 0.3345, 0], ["La", "4h", 0, 0.1668, 0.5], ["Ac", "2d", 0, 0.5, 0.5], ["Te", "4i", 0.2323, 0, 0.7183], ["Te", "8j", 0.2431, 0.3298, 0.7183]]}}, "notes_on_the_results": {"notes": ["Through its 6 Te, La shares edges with 3 La and 3 Ac. Through its 6 Te, Ac shares edges with 6 La. That count leaves out K.", "No moments survive from a start with parallel spins.", "The band gap is indirect, from Γ to the zone-boundary point k = (0, 1, 0). The least direct gap lies at a point near k = (0, 0.87, 0). Here k is in the reciprocal axes of the conventional cell."]}, "run_times": {"relaxation_and_ground_state": ["The learned potential PET-MAD, first guess at the structure, which DFT may not use (12 atoms): 14 s on 4 vCPUs (AMD EPYC).", "r²SCAN+rVV10 single point, 2 runs (12 atoms): 43 s (18 k-points) and 2.0 min (3×3×3 k-mesh, spin-polarised) on 4 vCPUs (Intel Xeon).", "r²SCAN+rVV10 relaxation, 2 runs (12 atoms): 34 s (100 k-points, 2 steps) and 73 s (3×3×3 k-mesh, 8 steps) on 16 vCPUs (AMD EPYC).", "r²SCAN+rVV10 single point with band energies, 3 runs (12 atoms, 3×3×3 k-mesh): from 15 s (bands at 27 k-points) to 38 s (bands at 75 k-points) on 16 vCPUs, summing to 70 s.", "r²SCAN+rVV10+SOC single point with band energies, 2 runs (12 atoms, 18 k-points): 2.1 min (bands at 12 k-points) and 8.7 min (with a search for the band edges over many further k-points) on 16 vCPUs.", "Together these used 3.9 vCPU-hours."]}}